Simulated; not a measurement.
{"formula": "ZrHTeCl", "space_group": "R3m", "property": "spin–orbit splittings at the band edges", "method": {"name": "r²SCAN with spin–orbit coupling", "program": "dft", "known_error": "In our tests on 11 semiconductors with no atom heavier than tellurium, r²SCAN's split-off energies were typically 5% under the measured ones (in Carrier and Wei, arXiv:cond-mat/0403409), while its gaps are usually too narrow, and its spin splittings have had only one test against measurement (Sakano et al., arXiv:1205.3005)."}, "notes": ["The bands, and so the gap, were made self-consistent with spin–orbit coupling, with no atom moved.", "Coordinates of k are in the reciprocal axes of the conventional cell.", "The remaining notes are on the crystal's structure and ground state.", "The gap in r²SCAN+rVV10 is typically 20 to 30% too narrow, by our tests.", "With spin–orbit coupling a gap in r²SCAN+rVV10 is usually too narrow, so it needn't be nearer the real one than the gap without."], "structure": {"cell": {"a": 3.63, "c": 21.138}, "sites": [["Zr", "3a", 0, 0, 0], ["H", "3a", 0, 0, 0.3344], ["Te", "3a", 0, 0, 0.7609], ["Cl", "3a", 0, 0, 0.5857]], "relaxed_in": "r²SCAN+rVV10", "starting_structure": "a calculated one from the Alexandria database"}, "values": {"r²SCAN_gap_without_the_coupling_eV": 1.77, "r²SCAN_gap_with_the_coupling_eV": 1.59, "valence_top_at": "near k = (0.05, 0.06, 1.47)", "conduction_bottom_at": "near k = (0.15, 0.15, 0)", "valence_spin_splitting_meV": 160, "conduction_spin_splitting_meV": 51}, "ground_state": {"method": "r²SCAN+rVV10", "program": "dft", "energy_above_hull_meV_per_atom": 0, "magnetic_order": "none"}, "notes_on_the_results": {"notes": ["Without the coupling, neither edge is a threefold level that lies clear of the other bands, so no split-off energy is given.", "Spins at the valence edge: the band's two branches lie 156 meV apart. The edge lies 0.188 Å⁻¹ from the zone-boundary point k = (0, 0, 1.5), where time reversal makes them meet, and 251 meV higher than the band there. That is more than the splitting, so the edge has been moved by something else, and no linear coefficient describes it.", "Spins at the conduction edge: the band's two branches lie 51 meV apart. The edge is a valley away from the k-points at which time reversal makes them meet, so it has no linear coefficient. Of such points the band comes nearest to the edge at the zone-boundary point k = (0, 0, 1.5), 380 meV higher, near which its branches part by 2αk, with α of 0.33 eV Å across [0 0 1] and next to nothing along it."]}, "run_times": {"this_property": ["r²SCAN single point, 2 runs (4 atoms): 5 s (196 k-points) and 5 s (500 k-points) on 4 vCPUs (AMD EPYC).", "r²SCAN single point with band energies, 3 runs (4 atoms, 196 k-points): from 3 s (bands at 35 k-points) to 7 s (bands at 96 k-points) on 4 vCPUs (AMD EPYC), summing to 15 s.", "r²SCAN+SOC single point with band energies (4 atoms, 196 k-points, with a search for the band edges over many further k-points): 7 s on 16 vCPUs (AMD EPYC).", "Together these used 3.5 vCPU-minutes."]}}